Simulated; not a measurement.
{"material": "amorphous Al₄₆Hf₃₂Mg₂₂ oxide", "family": "amorphous high-κ oxides", "design": {"base": "Al", "second": "Mg", "second_percent": 22, "third": "Hf", "third_percent": 32, "fourth": null, "fourth_percent": 0, "nitrogen": 0}, "nominal_atomic_percent": {"Al": 18.04, "Hf": 12.55, "Mg": 8.63, "O": 60.78}, "method": "One cell of this glass, which learned potentials quenched from the melt and DFT then relaxed. One cell's values scatter about the glass's. Springs kept the hot anions from pairing. So fast a quench leaves more disorder than a real glass has, and the composition may really crystallise or unmix. VASP then calculated the cells in r²SCAN+rVV10 at one k-point, without spin. A cell counts as relaxed if no force is over 0.15 eV/Å. A learned potential proposes how the ions follow a strain or a field, and directions in which it slides are pinned. That can leave one cell's modulus a fifth too high. The moduli are Voigt's averages, an upper bound. Neighbours are counted within 1.32 times the cation's usual distance to its three nearest anions, and their means are over the cations. The mean bond length averages each kind of bond's median. The formation energy is from the elements' crystals and molecules, whose runs had their own cutoff and k-meshes, with no correction. The electrons' responses are plain r²SCAN's. The spectrum is of independent electrons on a finer mesh, with the empty bands raised by HSE06's shift. Tauc's line is fitted where α is 30,000 to 200,000 per cm, and no gap is given where it ends well below the cells' lowest transitions. The index is at 633 nm, from ε∞ in a finite field, with that spectrum's dispersion.", "check_against_measurements": {"summary": "Against measurements on dense films and bulk glasses of oxides and oxynitrides, this method's mean error, and its root-mean-square error in a change, were: density 1% low and 5% (45 cases); Young's modulus 18% low and 21% (29 cases); index 1% high and 3% (34 cases); dielectric constant κ 3% low and 37% (76 cases); Tauc gap 13% low and 23% (31 cases, and 1 with no value). Over amorphous materials of all sorts, they were 1% high and 2% for 50 bond lengths, and 1% high and 13% for 53 coordination numbers. No formation energy or thermal conductivity was compared.", "properties": {"density": {"bar": "met", "least_change_taken_as_resolved": "12%"}, "Young's modulus": {"bar": "missed, with an error in a change of 21% (23% among films), against a bar of 11% and 64% for predicting no change", "least_change_taken_as_resolved": "26%"}, "refractive index": {"bar": "missed, with an error in a change of 4.1% among films, against a bar of 3.5% and 19% for predicting no change", "least_change_taken_as_resolved": "7%"}, "dielectric constant κ": {"bar": "missed, with an error in a change of 37% (45% among films), against a bar of 15% and 90% for predicting no change", "least_change_taken_as_resolved": "57%"}, "Tauc gap": {"bar": "missed, with an error in a change of 23%, against a bar of 9% and 39% for predicting no change", "least_change_taken_as_resolved": "26%"}, "mean bond length": {"bar": "missed, with an error in a change of 2.7% among films, against a bar of 2% and 22% for predicting no change", "least_change_taken_as_resolved": "4%"}, "mean coordination number": {"bar": "missed, with an error in a change of 13% (15% among films), against a bar of 10% and 69% for predicting no change", "least_change_taken_as_resolved": "17%"}}}, "atoms_in_the_cell": {"Al": 18, "Hf": 13, "Mg": 9, "O": 62}, "density_g_per_cm3": 5.712, "youngs_modulus_gpa": 133.221, "mean_coordination": 5.25, "mean_bond_length_angstrom": 1.981, "formation_energy_ev_per_atom": -3.346, "static_dielectric_constant": 12.149, "refractive_index": 1.841, "tauc_gap_ev": 5.554, "bulk_modulus_gpa": 118.341, "shear_modulus_gpa": 50.756, "electronic_dielectric_constant": 3.316, "hse06_gap_between_levels_at_gamma_ev": 5.184, "failures": [], "structure_from_the_learned_potential": {"cubic_cell_side_angstrom": 10.546, "positions_angstrom": {"Al": [[1.133, 1.339, 1.116], [9.308, 0.272, 1.207], [1.693, 8.175, 5.223], [1.216, 7.425, 7.926], [3.594, 5.316, 7.8], [5.887, 4.887, 1.977], [9.28, 0.395, 7.168], [0.387, 1.668, 5.214], [8.348, 4.48, 4.067], [2.526, 3.927, 0.21], [0.756, 6.329, 0.321], [0.784, 3.407, 3.168], [0.756, 4.673, 6.448], [3.788, 6.766, 0.883], [1.231, 8.715, 2.137], [6.145, 0.095, 6.347], [4.422, 2.174, 9.097], [9.493, 7.252, 5.881]], "Hf": [[6.431, 4.05, 9.732], [3.569, 5.225, 4.114], [6.565, 7.492, 7.227], [7.047, 7.211, 4.069], [3.871, 9.806, 0.477], [9.049, 5.612, 8.951], [10.541, 2.911, 9.302], [1.561, 0.198, 8.134], [6.352, 10.059, 2.833], [6.599, 7.712, 0.312], [6.765, 0.148, 9.455], [3.374, 2.449, 6.226], [5.763, 2.333, 4.331]], "Mg": [[9.218, 9.69, 4.273], [6.228, 4.459, 6.555], [2.618, 0.486, 3.48], [0.046, 6.153, 3.419], [3.887, 8.227, 3.476], [4.185, 2.243, 1.856], [8.927, 3.721, 1.1], [3.8, 8.261, 8.185], [9.146, 8.581, 9.186]], "O": [[8.482, 3.665, 9.586], [9.874, 1.959, 0.914], [5.239, 1.644, 6.379], [10.322, 1.711, 7.712], [5.4, 9.189, 7.01], [3.108, 1.641, 8.047], [4.855, 6.601, 7.63], [0.586, 6.514, 6.467], [6.146, 9.781, 0.685], [2.596, 9.506, 9.297], [4.401, 6.443, 2.609], [3.696, 1.892, 4.233], [7.353, 3.433, 5.038], [5.907, 1.512, 2.504], [5.529, 5.787, 0.439], [0.184, 7.222, 9.372], [1.098, 1.2, 9.85], [8.308, 6.871, 10.354], [0.332, 3.442, 5.226], [6.619, 0.437, 4.695], [2.452, 5.662, 0.56], [4.722, 0.461, 9.641], [8.116, 8.383, 5.363], [6.961, 3.778, 1.1], [10.54, 8.097, 4.624], [9.614, 0.566, 5.458], [10.291, 4.902, 0.08], [7.55, 0.286, 7.479], [4.694, 3.913, 2.825], [7.131, 5.388, 3.102], [8.738, 7.166, 7.521], [7.09, 5.326, 8.251], [10.239, 4.436, 7.799], [8.606, 10.336, 10.229], [1.99, 8.733, 6.898], [7.179, 8.027, 2.196], [2.572, 6.542, 8.489], [9.086, 5.941, 4.732], [4.682, 3.926, 8.208], [9.674, 4.126, 2.911], [10.25, 9.651, 7.909], [4.671, 4.012, 5.376], [1.827, 1.048, 6.026], [1.781, 3.731, 9.226], [2.703, 8.199, 1.332], [6.468, 6.197, 5.671], [2.035, 9.185, 3.732], [8.427, 10.39, 2.63], [5.664, 8.562, 4.228], [6.294, 2.168, 9.152], [0.878, 1.635, 3.474], [2.806, 0.811, 1.444], [2.525, 4.444, 6.548], [6.986, 8.623, 9.02], [0.335, 7.21, 1.825], [1.692, 4.908, 3.577], [4.13, 3.129, 0.079], [4.576, 7.938, 10.292], [2.999, 7.015, 4.844], [1.652, 3.116, 1.529], [4.368, 9.834, 2.496], [0.406, 10.152, 1.515]]}}, "structure_relaxed_by_dft": {"cubic_cell_side_angstrom": 10.53, "positions_angstrom": {"Al": [[1.131, 1.338, 1.119], [9.29, 0.275, 1.205], [1.692, 8.17, 5.212], [1.204, 7.452, 7.918], [3.574, 5.314, 7.8], [5.872, 4.884, 1.976], [9.268, 0.382, 7.152], [0.389, 1.669, 5.198], [8.347, 4.467, 4.061], [2.527, 3.921, 0.203], [0.761, 6.322, 0.313], [0.795, 3.405, 3.157], [0.758, 4.678, 6.437], [3.783, 6.755, 0.883], [1.223, 8.698, 2.138], [6.134, 0.099, 6.34], [4.419, 2.168, 9.082], [9.481, 7.249, 5.87]], "Hf": [[6.413, 4.04, 9.715], [3.581, 5.221, 4.127], [6.548, 7.473, 7.212], [7.047, 7.187, 4.063], [3.863, 9.79, 0.477], [9.034, 5.605, 8.93], [10.526, 2.917, 9.299], [1.559, 0.21, 8.118], [6.338, 10.036, 2.835], [6.59, 7.691, 0.313], [6.739, 0.129, 9.428], [3.372, 2.451, 6.225], [5.761, 2.325, 4.327]], "Mg": [[9.213, 9.675, 4.258], [6.232, 4.442, 6.543], [2.638, 0.476, 3.464], [0.048, 6.126, 3.403], [3.891, 8.212, 3.483], [4.183, 2.247, 1.856], [8.909, 3.727, 1.094], [3.795, 8.25, 8.184], [9.125, 8.566, 9.178]], "O": [[8.463, 3.671, 9.574], [9.855, 1.96, 0.907], [5.239, 1.648, 6.38], [10.295, 1.694, 7.718], [5.383, 9.195, 7.032], [3.106, 1.63, 8.037], [4.833, 6.592, 7.624], [0.582, 6.518, 6.458], [6.122, 9.758, 0.679], [2.578, 9.486, 9.291], [4.42, 6.429, 2.607], [3.689, 1.891, 4.236], [7.357, 3.42, 5.035], [5.891, 1.507, 2.496], [5.513, 5.777, 0.434], [0.173, 7.213, 9.362], [1.1, 1.207, 9.841], [8.3, 6.852, 10.35], [0.337, 3.445, 5.212], [6.605, 0.435, 4.688], [2.45, 5.651, 0.559], [4.708, 0.459, 9.621], [8.1, 8.375, 5.359], [6.941, 3.769, 1.098], [10.524, 8.087, 4.608], [9.609, 0.559, 5.445], [10.291, 4.885, 0.067], [7.542, 0.27, 7.461], [4.687, 3.905, 2.831], [7.127, 5.363, 3.098], [8.719, 7.149, 7.5], [7.068, 5.333, 8.236], [10.231, 4.426, 7.786], [8.58, 10.318, 10.214], [1.995, 8.741, 6.88], [7.156, 8.015, 2.2], [2.552, 6.549, 8.477], [9.059, 5.942, 4.72], [4.667, 3.92, 8.195], [9.672, 4.135, 2.897], [10.234, 9.611, 7.885], [4.679, 3.993, 5.376], [1.819, 1.051, 6.026], [1.793, 3.728, 9.199], [2.698, 8.182, 1.337], [6.425, 6.177, 5.65], [2.033, 9.172, 3.724], [8.407, 10.376, 2.627], [5.661, 8.548, 4.24], [6.29, 2.156, 9.129], [0.887, 1.634, 3.458], [2.807, 0.815, 1.438], [2.527, 4.453, 6.526], [6.977, 8.587, 9.004], [0.334, 7.192, 1.819], [1.713, 4.9, 3.563], [4.135, 3.13, 0.08], [4.565, 7.925, 10.276], [2.997, 7.01, 4.84], [1.645, 3.114, 1.515], [4.35, 9.822, 2.505], [0.402, 10.137, 1.514]]}}, "run_times": ["melt and quench on the learned potential PET-MAD-S 1.6 (with VASP's single points, to correct its pressure), 6 runs (97 to 102 atoms): 5,331 to 6,531 s each on 4 vCPUs (AMD EPYC).", "r²SCAN+rVV10 relaxation in VASP, 6 runs (97 to 102 atoms): 296 to 648 s each on 16 vCPUs (AMD EPYC, Intel Xeon).", "r²SCAN response to a field in VASP, 4 runs (97 to 102 atoms): 639 to 1,413 s each on 16 vCPUs (AMD EPYC).", "r²SCAN+rVV10 force constants in VASP, 4 runs (97 to 102 atoms): 523 to 580 s each on 16 vCPUs (AMD EPYC, Intel Xeon).", "r²SCAN+rVV10 elastic constants in VASP, 6 runs (97 to 102 atoms): 640 to 1,144 s each on 16 vCPUs (AMD EPYC, Intel Xeon).", "HSE06 levels in VASP, 4 runs (97 to 102 atoms): 163 to 367 s each on 16 vCPUs (AMD EPYC, Intel Xeon).", "r²SCAN optical spectrum in VASP, 4 runs (97 to 102 atoms): 549 to 809 s each on 16 vCPUs (AMD EPYC)."]}